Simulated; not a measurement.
{"formula": "ZnNb2Se4", "space_group": "C2/m", "property": "band gap", "method": {"name": "HSE06, without phonons or spin–orbit coupling", "program": "dft", "known_error": "In our tests HSE06 closed several narrow gaps, of up to 0.3 eV, and an optical one of 0.75 eV. A zero can also be false where the real crystal has a lower symmetry."}, "notes": ["The calculation keeps the crystal's symmetry, so it could miss a gap that needs orbitals or charges to order, or atoms to pair."], "structure": {"cell": {"a": 14.097, "b": 3.548, "c": 6.342, "beta": 116.94}, "sites": [["Zn", "2a", 0, 0, 0], ["Nb", "4i", 0.2539, 0, 0.3184], ["Se", "4i", 0.1037, 0, 0.4512], ["Se", "4i", 0.36, 0, 0.0235]], "relaxed_in": "r²SCAN", "starting_structure": "a calculated one from the Alexandria database"}, "values": {"band_gap_eV": 0.0}, "ground_state": {"method": "r²SCAN", "program": "dft", "energy_above_hull_meV_per_atom": 102, "band_gap_eV": 0.0, "magnetic_order": "none"}, "run_times": {"this_property": ["HSE06 single point with band energies (7 atoms, 135 k-points, bands at 9 k-points): 47 s on 16 vCPUs (Intel Xeon).", "HSE06 single point (7 atoms, 135 k-points): 26 s on 16 vCPUs (Intel Xeon).", "Together these used 19 vCPU-minutes."]}}